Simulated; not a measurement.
{"formula": "ZnGa2SiAs4", "space_group": "I-42m", "property": "point defect", "of": {"defect": "Li on Zn's site"}, "method": {"name": "HSE06 supercell at one k-point, with the atoms held where r²SCAN left them after a search in PBEsol, and corrected for its size", "program": "VASP 6.6.1, with our DFT code for the band gap and the permittivities, and pydefect 0.10.1 for the correction", "known_error": "Only two deep acceptors' levels were checked, which were 0.06 and 0.13 eV deeper than measured."}, "notes": ["Charges from +1 to −1 were calculated, in a supercell of 48 atoms whose images lie 10.5 Å apart. There, at one mean-value k-point, away from Γ, VASP relaxed six defect structures with PBEsol, and then, with r²SCAN, the best at each charge that the defect held. A relaxation stops, often at its first step in the second functional, once it is predicted to gain under 4 meV more in the first or 8 meV in the second, and that gain is counted. One that runs out of steps may have up to 50 meV left. The size correction (after Kumagai and Oba) uses a static permittivity of 13.1.", "Only the nearest neighbours are listed, so longer bonds may be left out.", "A shallow level's depth isn't the hybrid's own, since the model takes its mass and permittivity from the study in r²SCAN.", "The remaining notes are on the crystal's structure and ground state.", "The gap in r²SCAN is typically 20 to 30% too narrow, by our tests."], "caution": "Some of these results are doubtful; see the notes after them.", "structure": {"cell": {"a": 5.637, "c": 11.126}, "sites": [["Zn", "2a", 0, 0, 0], ["Ga", "4d", 0, 0.5, 0.25], ["Si", "2b", 0, 0, 0.5], ["As", "8i", 0.2435, 0.2435, 0.3781]], "relaxed_in": "r²SCAN", "starting_structure": "a calculated one from the Alexandria database"}, "values": {"host_band_gap_eV": 1.68, "stable_charges": [0, -1], "transition_levels": [{"charges": "0/-1", "above_valence_band_eV": 0.02, "below_conduction_band_eV": 1.66, "kind": "shallow acceptor"}]}, "ground_state": {"method": "r²SCAN", "program": "our DFT code", "energy_above_hull_meV_per_atom": 1, "magnetic_order": "none"}, "notes_on_the_results": {"notes": ["VASP then ran HSE06 on two of the defect's structures and on the perfect cell, with the atoms held. Those are the states that were stable in r²SCAN or might become so, and the hybrid hasn't tested any other charge. The valence-band top is the perfect cell's highest level, moved by r²SCAN's step from its k-point to the true top, and the gap of 1.7 eV is HSE06's by our DFT code.", "As the Fermi level rises through the gap, the defect's charge goes from 0 to −1. (0/−1) is shallow: no deeper state of its hole was found, and a hydrogen-like model with a calculated band mass of 0.29 free-electron masses binds it by roughly 0.023 eV. No positive state was found to be stable in the gap.", "Counting from the valence-band top, the study from r²SCAN's energies, in the same gap, has (0/−1) shallow, about 0.023 eV from the valence-band top by a hydrogen-like model.", "At a charge of −1, it has 4 As at 2.44 Å, where Zn had 4 As at 2.45 Å.", "In HSE06 some of the charge is in a band at a charge of 0, so that state is left out.", "These further numbers aren't settled. A state at a charge of 0 isn't counted, since some of the charge is in a band. If it is counted, then by HSE06's own states, at 0 and −1, (0/−1) lies 0.09 eV above the valence-band top. The energy of so spread a hole depends on the cell. At its one k-point, the perfect crystal's highest filled level lies 0.23 eV below the valence-band top, and the hole gains up to 0.12 eV by exchange with itself."]}, "run_times": {"this_property": ["Our DFT code, r²SCAN single point (8 atoms, 75 k-points): 11 s on 4 vCPUs (AMD EPYC).", "Our DFT code, HSE06 single point with band energies (8 atoms, 5×5×5 k-mesh, bands at 3 k-points): 82 s on 16 vCPUs (AMD EPYC).", "Our DFT code, r²SCAN single point with band energies (8 atoms, 5×5×5 k-mesh, bands at 4 k-points): 11 s on 4 vCPUs (AMD EPYC).", "Our DFT code, r²SCAN DFPT Γ-point phonons, permittivity and Born charges with their ground state (8 atoms, 147 k-points, 8×8×8 k-mesh for the density and further k-points of its own for the field's response): 42 s on 16 vCPUs (AMD EPYC).", "pydefect, finite-size charge corrections, 6 runs: 2 to 8 s each on 4 vCPUs, summing to 21 s.", "Its runs, timed or not, include those on the perfect crystal, and the semilocal search for the defect's structures."]}}